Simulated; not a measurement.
{"formula": "Ba3Al3Si2", "space_group": "Cmcm", "property": "orbital make-up of the electronic states", "method": {"name": "r²SCAN, with Löwdin's projections of the states", "program": "our DFT code", "known_error": "In our tests on 61 crystals, our DFT code and VASP agreed within 0.05 eV on a centre and 1 point on a share nine times in ten, but another choice of orbitals often changes a share by 10 to 60% of itself, and typically moves a centre by 0.1 eV, or by 0.3 for an early metal's d and 0.7 for a metal's p."}, "notes": ["Our DFT code projects the states on free atoms' orbitals, made orthogonal by Löwdin's method, and our own script averages over energy, so counts and shares are approximate.", "A shell's centre is the mean energy of the middle 80% of its filled states, over all its element's atoms, and its marks are the means around their 10% and 90% points. Its count includes its share of the bonds, so a formally empty shell has one too.", "Energies are from the Fermi level, and states are counted down to −17 eV. A shell may have gaps between its marks, so its centre is a mean and needn't be a level. Weight in a distant band can pull a mark far out, and the centre too.", "Densities of states are of both spins, and are converged to about 5%, except beside narrow peaks and in dips. Those at the Fermi level are averaged over about 0.1 eV, so beside a steep edge they take in its tail.", "The rest of the states lies in shells that aren't named, such as most elements' outer s, or in no orbital, as between the atoms. Most metals' empty p shells aren't projected on, so their neighbours' counts and shares take in part of that weight.", "The empty d shell of Ba is projected on for the shares, and not for the counts.", "The d shell of Ba is wide enough to take in part of the neighbours' states, so its weight at the Fermi level can be too high.", "These states are calculated without spin–orbit coupling, which would split Ba 5p."], "values": {"filled_shells": {"Ba 5p": {"electrons_per_atom": 6.0, "centre_eV": -13.94, "lower_mark_eV": -14.2, "upper_mark_eV": -13.5}, "Al 3p": {"electrons_per_atom": 2.6, "centre_eV": -2.44, "lower_mark_eV": -8.2, "upper_mark_eV": -0.6}, "Si 3p": {"electrons_per_atom": 3.5, "centre_eV": -2.48, "lower_mark_eV": -5.5, "upper_mark_eV": -1.0}}, "states_at_the_fermi_level_per_eV_per_atom": 0.32, "mean_states_per_eV_per_atom_in_ranges_from_the_fermi_level": {"−1.5 to 0 eV": 0.46, "−0.3 to 0 eV": 0.28, "0 to 0.3 eV": 0.51, "0 to 1.5 eV": 0.56}, "shares_at_the_fermi_level_percent": {"Ba 5d": 51, "Al 3p": 32, "Si 3p": 8, "the rest": 9}, "states_at_the_fermi_level_per_eV_per_atom_of_its_element": {"Ba 5d": 0.43, "Al 3p": 0.27, "Si 3p": 0.11}}, "structure": {"cell": {"a": 4.313, "b": 13.043, "c": 16.997}, "sites": [["Ba", "4c", 0, 0.0148, 0.25], ["Ba", "8f", 0, 0.3325, 0.0943], ["Al", "4c", 0, 0.7306, 0.25], ["Al", "8f", 0, 0.0656, 0.0555], ["Si", "8f", 0, 0.3751, 0.6193]], "relaxed_in": "r²SCAN", "starting_structure": "a calculated one from the Alexandria database"}, "ground_state": {"method": "r²SCAN", "program": "our DFT code", "energy_above_hull_meV_per_atom": 46, "magnetic_order": "none"}, "notes_on_the_results": {"notes": ["Within 1.5 eV of the Fermi level the density of states, per eV and atom and averaged over about 0.1 eV, is highest (0.96) at the lower end of that range. Within 1.5 eV of the Fermi level it is lowest (0.28) at −0.10 eV."]}, "run_times": {"this_property": ["Our DFT code, r²SCAN single point with density of states, 2 runs (16 atoms, 243 k-points, 1,024-point k-mesh for the density of states): 68 to 80 s each on 16 vCPUs (AMD EPYC).", "Of these, the runs added for the analysis of the shells (methods run: r²SCAN) used 18 vCPU-minutes.", "Of these, the runs added for the analysis of the Fermi level (methods run: r²SCAN) used 21 vCPU-minutes.", "A calculation may also rest on runs that weren't added for it."]}}